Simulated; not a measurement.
{"formula": "BaZnSbF7", "space_group": "P2_1/c", "property": "band gap", "method": {"name": "HSE06, without phonons or spin–orbit coupling, but for the values that name the coupling", "program": "dft"}, "notes": ["The change that spin–orbit coupling makes to the gap is from HSE06 made self-consistent with it.", "Coordinates of k are in the reciprocal axes of the conventional cell."], "values": {"band_gap_eV": 5.9, "gap_type": "indirect", "valence_top_at": "zone-boundary point k = (0.5, 0, 0)", "conduction_bottom_at": "zone-boundary point k = (0.5, 0.5, 0)", "least_direct_gap_eV": 5.94, "least_direct_gap_at": "zone-boundary point k = (0.5, 0, 0)", "band_gap_with_spin_orbit_eV": 5.85, "least_direct_gap_with_spin_orbit_eV": 5.88}, "structure": {"cell": {"a": 5.326, "b": 11.176, "c": 9.879, "beta": 94.02}, "sites": [["Ba", "4e", 0.2411, 0.1583, 0.0359], ["Zn", "4e", 0.2, 0.6497, 0.7851], ["Sb", "4e", 0.2789, 0.5773, 0.1411], ["F", "4e", 0.0024, 0.6968, 0.2215], ["F", "4e", 0.1379, 0.1218, 0.6345], ["F", "4e", 0.1425, 0.5668, 0.6156], ["F", "4e", 0.3146, 0.7279, 0.9545], ["F", "4e", 0.3568, 0.0077, 0.3647], ["F", "4e", 0.3445, 0.5307, 0.3369], ["F", "4e", 0.4834, 0.7265, 0.2096]], "relaxed_in": "r²SCAN", "starting_structure": "a calculated one from the Alexandria database"}, "ground_state": {"method": "r²SCAN", "program": "dft", "energy_above_hull_meV_per_atom": 54, "band_gap_eV": 4.97, "band_gap_with_spin_orbit_eV": 4.91, "magnetic_order": "none"}, "notes_on_the_results": {"notes": ["At their nearest, the two edges' k-points lie 0.28 Å⁻¹ apart."], "on_the_method": {"known_error": "In our tests on ten ionic halides to which it gave 4 to 6 eV, HSE06 was 1.1 to 2.6 eV narrower than the measured band gap."}}, "run_times": {"this_property": ["HSE06 single point with band energies, 2 runs (40 atoms): 45 s (12 k-points, bands at 7 k-points) and 52 s (8 k-points, bands at 2 k-points) on 16 vCPUs (Intel Xeon).", "HSE06+SOC single point with band energies (40 atoms, 8 k-points, bands at 2 k-points): 6.6 min on 32 vCPUs (Intel Xeon).", "Together these used 3.9 vCPU-hours."]}}